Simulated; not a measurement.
{"formula": "TiMnSi", "space_group": "Pnma", "property": "electric field gradients and quadrupole couplings", "method": {"name": "r²SCAN", "program": "dft", "known_error": "In our tests on 74 crystals, none a known magnet or with a U, 83 quadrupole couplings lay typically 10% from the measured ones, but small ones can be far off, and in four salts with nearly degenerate d orbitals Fe's Mössbauer splittings were mostly 1.6 to 3 times too large."}, "notes": ["The gradients are for atoms at rest. Vzz is the tensor's principal value of largest size. A coupling is the size of eQVzz/h, for the isotope's tabulated quadrupole moment Q (Stone, IAEA, INDC(NDS)-0833, 2021).", "The gradients are those of the magnetic state, whose order, uneven filling of the orbitals or slight distortion can give a site a gradient or an asymmetry that the structure's symmetry forbids. Where it makes a site's atoms differ, the largest is given. An NQR line leaves out the hyperfine field of that order, which would split it.", "The remaining notes are on the crystal's structure and ground state.", "r²SCAN can give a metal moments that are too large, or that the real one lacks, and can choose the wrong order."], "caution": "Some of these results are doubtful; see the notes after them.", "structure": {"cell": {"a": 6.188, "b": 3.689, "c": 7.439}, "sites": [["Ti", "4c", 0.0309, 0.25, 0.1779], ["Mn", "4c", 0.146, 0.25, 0.5591], ["Si", "4c", 0.2604, 0.25, 0.869]], "relaxed_in": "r²SCAN", "starting_structure": "a calculated one from the Alexandria database"}, "values": {"sites": {"Ti": {"Vzz_1e21_V_per_m2": -1.01, "asymmetry": 0.8, "isotope": "49Ti", "quadrupole_coupling_size_MHz": 6.01, "highest_NQR_line_MHz": 1.2}, "Mn": {"Vzz_1e21_V_per_m2": 1.78, "asymmetry": 0.73, "Vzz_axis": "towards a neighbouring Si", "isotope": "55Mn", "quadrupole_coupling_size_MHz": 14.2, "highest_NQR_line_MHz": 3.93}, "Si": {"Vzz_1e21_V_per_m2": -0.89, "asymmetry": 0.78}}}, "ground_state": {"method": "r²SCAN", "program": "dft", "energy_above_hull_meV_per_atom": 13, "magnetic_order": "antiferromagnetic"}, "notes_on_the_results": {"notes": ["By Löwdin's projections, Mn's d orbitals hold 5.76 electrons, and dxy + dx²−y² − (dxz + dyz)/2 − dz² is +0.10, with z along the axis of Vzz. These counts move charge from anions to cations, so they compare only between sites with like neighbours, and to about 0.03 electron. A positive imbalance makes Vzz more positive, but uneven p orbitals, which aren't counted, often outweigh it.", "At Ti and Si, a coarser mesh of k-points may change the gradient by up to a quarter, or by 0.04 × 10²¹ V/m² where it is small.", "Where the asymmetry is near 1, Vzz's sign and axis say little.", "The remaining notes are on the crystal's structure and ground state.", "The crystal lies 13 meV per atom above another structure of this formula, one built by analogy with a form of TiReSi, in space group P-62m."]}, "run_times": {"this_property": ["r²SCAN single point with electric field gradients, 2 runs (12 atoms, spin-polarised): 53 s (500 k-points) and 2.1 min (1,092 k-points) on 16 vCPUs (AMD EPYC).", "r²SCAN single point (12 atoms, 500 k-points, spin-polarised): 62 s on 16 vCPUs (AMD EPYC).", "Together these used 64 vCPU-minutes."]}}